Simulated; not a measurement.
{"formula": "Cr8N", "space_group": "P4_2/mnm", "property": "plasma frequency and Fermi velocity", "method": {"name": "r²SCAN", "program": "The DFT code and BoltzTraP2 26.3.1", "known_error": "In our tests on 28 metals, its plasma frequencies missed the measured ones by 13% in the median and were mostly too high, most of all in the magnets Fe and FeSn, at 1.7 and 2.6 times the measured."}, "notes": ["BoltzTraP2 interpolated the bands from 425 irreducible k-points. The sums over the Fermi surface are at 300 K, without spin–orbit coupling. The plasma frequency is Drude's, unscreened. All electrons are taken to have one mean free path λ, which isn't calculated. Correlations that make electrons heavier are left out.", "These are the figures of the magnetic order that is given, and can change much with that order.", "The remaining notes are on the crystal's structure and ground state.", "r²SCAN can give a metal moments that are too large, or that the real one lacks, and can choose the wrong order.", "r²SCAN puts the magnetic metals Cr, Fe and Co too low in energy beside many of their compounds, so this crystal's energy above the hull may be too high."], "structure": {"cell": {"a": 8.621, "c": 2.947}, "sites": [["Cr", "4f", 0.1583, 0.1583, 0], ["Cr", "4f", 0.3903, 0.3903, 0], ["Cr", "8i", 0.1143, 0.6303, 0], ["N", "2a", 0, 0, 0]], "relaxed_in": "r²SCAN", "starting_structure": "a guess, made by putting other elements into another crystal's structure, and relaxing or resizing it with learned potentials"}, "values": {"plasma_frequency_eV": 1.39, "rms_fermi_velocity_1e5_m_per_s": 1.42, "resistivity_times_mean_free_path_1e-16_ohm_m2": 40.6, "lowest_plasma_frequency_eV": 1.35, "highest_plasma_frequency_eV": 1.41, "resistivity_times_mean_free_path_along_best_axis_1e-16_ohm_m2": 39.5, "resistivity_times_mean_free_path_along_worst_axis_1e-16_ohm_m2": 42.9}, "ground_state": {"method": "r²SCAN", "program": "dft", "energy_above_hull_meV_per_atom": 104, "magnetic_order": "antiferromagnetic"}, "notes_on_the_results": {"notes": ["The plasma frequency is 1.41 eV in the ab plane and 1.35 along c, with a root mean square of 1.39. On their own k-mesh, these sums have 0.45 states per eV and atom at the Fermi level.", "The resistivity times λ is 39.5 × 10⁻¹⁶ Ω m² in the ab plane and 42.9 along c, with a harmonic mean of 40.6."]}, "run_times": {"this_property": ["r²SCAN single point with band energies, 6 runs (18 atoms, 384 k-points, spin-polarised): from 37 s (bands at 65 k-points) to 76 s (bands at 320 k-points) on 16 vCPUs (AMD EPYC), summing to 5.5 min.", "BoltzTraP2, band interpolation and Boltzmann transport, 3 runs (18 atoms): from 7 s (20 bands, 65 irreducible k-points) to 8 s (18 bands, 425 irreducible k-points) on 4 vCPUs (AMD EPYC), summing to 23 s.", "Together these used 90 vCPU-minutes."]}}